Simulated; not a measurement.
{"formula": "YNiAl4", "space_group": "Cmcm", "property": "phonon-limited electrical resistivity", "method": {"name": "Harmonic phonons and their coupling to the electrons by linear response in r²SCAN, without spin–orbit coupling, and then the Boltzmann equation, whose result our own script scales to the converged plasma energy", "program": "dft", "known_error": "In our tests it gave 0.35 to 1.6 times the measured resistivities of 37 compounds, and typically 0.85 times."}, "notes": ["The mesh of phonons stands for a supercell 12 Å wide. The electrons' smearing of 0.4 eV, with which the phonons were calculated, can hide a weak charge-density wave. For the sums over the Fermi surface, the phonons and their coupling were interpolated onto a much denser mesh.", "The resistivity that is given without an axis is the inverse of the conductivity's mean over directions, the mean free path is a mean too, and the plasma energy a root mean square.", "In our tests on 20 superconductors, λ in r²SCAN was typically 1.5 times the value inferred from experiment."], "caution": "Some of these results are doubtful; see the notes after them.", "values": {"resistivity_300K_microohm_cm": 18, "resistivity_by_axis_300K_microohm_cm": {"a": 12, "b": 40, "c": 17}, "resistivity_rise_300K_percent_per_K": 0.38, "resistivity_77K_microohm_cm": 2.2, "resistivity_of_8nm_wire_along_best_of_three_axes_300K_microohm_cm": 24, "current_weighted_mean_free_path_300K_nm": 9.8, "drude_lifetime_300K_fs": 14, "electronic_thermal_conductivity_by_wiedemann_franz_300K_W_per_m_K": 41, "plasma_energy_eV": 4.4, "plasma_energy_by_axis_eV": {"a": 5.2, "b": 2.9, "c": 4.7}, "root_mean_square_fermi_speed_1e6_m_per_s": 0.6, "states_of_both_spins_at_fermi_level_per_eV_per_atom": 0.36, "electron_phonon_coupling_lambda": 0.33, "transport_electron_phonon_coupling": 0.34, "phonon_energy_below_which_half_of_the_transport_coupling_lies_meV": 22, "phonon_energy_below_which_half_of_the_resistivity_at_77K_lies_meV": 16}, "structure": {"cell": {"a": 4.042, "b": 15.369, "c": 6.586}, "sites": [["Y", "4c", 0, 0.3824, 0.25], ["Ni", "4c", 0, 0.7264, 0.25], ["Al", "4a", 0, 0, 0], ["Al", "4c", 0, 0.5772, 0.25], ["Al", "8f", 0, 0.1897, 0.0534]], "relaxed_in": "r²SCAN", "starting_structure": "a calculated one from the Materials Project"}, "ground_state": {"method": "r²SCAN", "program": "dft", "energy_above_hull_meV_per_atom": 0, "magnetic_order": "none"}, "notes_on_the_results": {"notes": ["The density of states is averaged over much less than 0.1 eV, and a mean over that range differs from it.", "In μΩ cm, the resistivity is 1207 times the transport coupling, λ_tr, over the square of the plasma energy in eV, times 0.92 for how fully 300 K excites the phonons, and times 0.92 for the rest: the current favours the states that scatter least, and the bands change within kT of the Fermi level. The rise with temperature and the value at 77 K are by Ziman's formula, which at 77 K lay 10 to 80% above the full Boltzmann equation in our tests.", "The wire is a square one along a, the best of three directions at right angles, whose walls scatter every electron diffusely. Wires in other directions may differ: in our two tests on cubic metals, they gave up to 7% more in NiAl, and about twice as much in ReO₃.", "The mean free path isn't scaled to the converged plasma energy, and its convergence with the mesh for the Fermi surface wasn't checked. With an eighth of the points on the mesh for the Fermi surface, the resistivity comes out within 1%, and the wire's differs by under 1%. The density of states on the mesh for the Fermi surface is 4% above the converged one, so λ is probably about as much too high. The figure that is given for the states at the Fermi level is the converged one, and not the mesh's. The phonons' own mesh wasn't refined. At q = (0, 0, 0.5), q = (0, 1, 0), q = (0.5, 0.5, 0) and q = (0.5, 0.5, 0.5) in the reciprocal axes of the cell that is given, where a distortion would double the primitive cell, the phonons are merely interpolated, so an instability there could be missed."]}, "run_times": {"this_property": ["r²SCAN single point, 2 runs (12 atoms): 3 s (48 k-points) and 28 s (480 k-points) on 4 vCPUs.", "r²SCAN relaxation (12 atoms, 200 k-points, 4 steps): 22 s on 4 vCPUs (Intel Xeon 6975P-C).", "r²SCAN DFPT electron–phonon coupling with its ground state, Boltzmann resistivity and Eliashberg equations (12 atoms, 162 k-points, 6-point q-mesh, 3,072-point fine k- and q-mesh): 56 min on 60 vCPUs (Intel Xeon).", "Together these used 56 vCPU-hours."]}}